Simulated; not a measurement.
{"formula": "C13H14N2O4", "space_group": "P2_1", "property": "spin–orbit splittings at the band edges", "method": {"name": "r²SCAN with spin–orbit coupling", "program": "dft", "known_error": "In our tests on 11 semiconductors with no atom heavier than tellurium, r²SCAN's split-off energies were typically 5% under the measured ones (in Carrier and Wei, arXiv:cond-mat/0403409), while its gaps are usually too narrow, and its spin splittings have had only one test against measurement (Sakano et al., arXiv:1205.3005)."}, "notes": ["The bands, and so the gap, were made self-consistent with spin–orbit coupling, with no atom moved.", "Coordinates of k are in the reciprocal axes of the conventional cell.", "The remaining notes are on the crystal's structure and ground state.", "In a crystal of molecules, the gap in r²SCAN+rVV10 was typically 35 to 45% narrower than by G₀W₀ in our tests."], "structure": {"cell": {"a": 6.314, "b": 9.141, "c": 10.135, "beta": 103.3}, "sites": [["C", "2a", 0.0026, 0, 0.0506], ["C", "2a", 0.0229, 0.856, 0.6695], ["C", "2a", 0.0362, 0.8684, 0.1467], ["C", "2a", 0.0794, 0.1172, 0.6995], ["C", "2a", 0.1415, 0.6405, 0.3559], ["C", "2a", 0.1587, 0.9741, 0.7142], ["C", "2a", 0.1915, 0.8958, 0.2838], ["C", "2a", 0.1983, 0.3815, 0.3896], ["C", "2a", 0.2285, 0.4776, 0.0355], ["C", "2a", 0.2309, 0.2448, 0.7347], ["C", "2a", 0.2795, 0.5226, 0.4014], ["C", "2a", 0.3041, 0.6815, 0.7403], ["C", "2a", 0.3409, 0.3873, 0.9464], ["H", "2a", 0.0124, 0.0996, 0.1113], ["H", "2a", 0.1059, 0.7755, 0.1021], ["H", "2a", 0.1276, 1.004, -0.0073], ["H", "2a", 0.2293, 0.4152, 0.128], ["H", "2a", 0.2176, 0.314, 0.6447], ["H", "2a", 0.2771, 0.1756, 0.3916], ["H", "2a", 0.3185, 0.5788, 0.0654], ["H", "2a", 0.3288, 0.9562, 0.7613], ["H", "2a", 0.3241, 0.5647, 0.7286], ["H", "2a", 0.3388, 0.7123, 0.8474], ["H", "2a", 0.3623, 0.7968, 0.451], ["H", "2a", 0.3997, 0.2088, 0.7664], ["H", "2a", 0.4155, 0.7388, 0.6903], ["H", "2a", 0.4509, 0.5399, 0.4461], ["O", "2a", 0.0832, 0.7137, 0.6756], ["O", "2a", 0.2894, 0.0125, 0.3113], ["O", "2a", 0.3343, 0.2684, 0.4354], ["O", "2a", 0.4632, 0.8647, 0.0379], ["N", "2a", 0.185, 0.333, 0.8434], ["N", "2a", 0.2308, 0.7827, 0.3723]], "relaxed_in": "r²SCAN+rVV10", "starting_structure": "a measured one from the Crystallography Open Database"}, "values": {"r²SCAN_gap_without_the_coupling_eV": 3.45, "r²SCAN_gap_with_the_coupling_eV": 3.45, "valence_top_at": "zone-boundary point k = (0.5, 0, 0)", "conduction_bottom_at": "near k = (0.5, 0.25, −0.5)", "valence_spin_splitting_meV": 0, "valence_spin_splitting_coefficient_α_eV_Å": "under 0.05", "conduction_spin_splitting_meV": 0}, "ground_state": {"method": "r²SCAN+rVV10", "program": "dft", "energy_above_hull_meV_per_atom": 193, "magnetic_order": "none"}, "notes_on_the_results": {"notes": ["Without the coupling, neither edge is a threefold level that lies clear of the other bands, so no split-off energy is given.", "Spins at the valence edge: the band's two branches lie within 1 meV of each other. Near the zone-boundary point k = (0.5, 0, 0) they have no splitting that is linear in k, or one with a coefficient under 0.05 eV Å.", "Spins at the conduction edge: the band's two branches lie within 1 meV of each other. The edge lies 0.172 Å⁻¹ from the zone-boundary point k = (0.5, 0, −0.5), where time reversal makes them meet, and 6.6 meV lower than the band there. That is more than the splitting, so the edge has been moved by something else, and no linear coefficient describes it."]}, "run_times": {"this_property": ["r²SCAN single point, 2 runs (66 atoms): 19 s (20 k-points) and 27 s (72 k-points) on 16 vCPUs (Intel Xeon).", "r²SCAN single point with band energies, 3 runs (66 atoms, 20 k-points): from 20 s (bands at 47 k-points) to 59 s (bands at 51 k-points) on 16 vCPUs, summing to 1.7 min.", "r²SCAN+SOC single point with band energies (66 atoms, 20 k-points, with a search for the band edges over many further k-points): 2.5 min on 16 vCPUs (Intel Xeon).", "Together these used 80 vCPU-minutes."]}}